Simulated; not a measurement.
{"formula": "Hg3CdTe4", "space_group": "Pmn2_1", "property": "surface energy and work function", "of": {"face": "(1 1 0)", "termination": "HgTe, with HgTe at 0.50 Å, HgTe at 1.50 Å and CdTe at 2.01 Å beneath it as cut"}, "method": {"name": "r²SCAN+rVV10 on a slab", "program": "dft", "known_error": "In our r²SCAN tests, work functions were 0.2 eV too low on average and up to 0.7 (37 faces of 16 crystals), and five elements' mean surface energies within 21% of measurement; compounds' are untested."}, "notes": ["The surface stress is rough: in our test on one face of a metal, it went from 0.8 to 1.9 N/m with the mesh and the thickness.", "The cut breaks 6.5 Hg–Te (2.83 Å) bonds per nm², for the two new faces together.", "The slab is bare and stoichiometric. A learned potential (PET-OMat) chose its cut and starting positions, from which r²SCAN+rVV10 relaxed it. A reconstruction may have been missed, and no other thickness was tried.", "The values leave out spin–orbit coupling."], "caution": "Some of these results are doubtful; see the notes after them.", "structure": {"cell": {"a": 9.207, "b": 7.975, "c": 7.572}, "sites": [["Hg", "2a", 0, 0.1663, 0], ["Hg", "4b", 0.25, 0.3329, 0.4989], ["Cd", "2a", 0, 0.8333, 0.5008], ["Te", "2a", 0, 0.1663, 0.626], ["Te", "2a", 0, 0.8331, 0.1271], ["Te", "4b", 0.2499, 0.6665, 0.6253]], "relaxed_in": "r²SCAN+rVV10", "starting_structure": "a calculated one from the Alexandria database", "slab": {"atoms": 32, "thickness_A": 12.1, "surface_cell": {"a": 7.57, "b": 12.18, "gamma": 90.0}}}, "values": {"surface_energy_J_per_m2": 0.23, "work_function_eV": null, "tensile_surface_stress_averaged_over_directions_N_per_m": 0.2, "outer_atoms_move_out_from_slab_middle_A": {"Hg": -0.72, "Te": 0.15}}, "ground_state": {"method": "r²SCAN+rVV10", "program": "dft", "energy_above_hull_meV_per_atom": 10, "magnetic_order": "none"}, "notes_on_the_results": {"notes": ["The crystal has next to no gap, but the slab has one of 1.04 eV, and its Fermi level is taken at the middle of that. So its levels are unreliable, and aren't given as values.", "The atoms of so soft a crystal can stay where the learned potential left them, with forces under the limit, so the outer atoms' moves are unsure.", "Another cut of this face gives 0.26 J/m².", "The remaining notes are on the crystal's structure and ground state.", "Another structure of this formula, one from the Materials Project in space group P-43m, lies 6 meV per atom below the crystal.", "The ground state's bands, in r²SCAN+rVV10, touch or overlap only slightly, and that functional can close a real gap."]}, "run_times": {"this_property": ["The learned potential PET-OMat, first guess at the structure, which DFT may not use (16 atoms): 8 s on 4 vCPUs (AMD EPYC).", "The learned potential PET-OMat, screening and relaxations of candidate slabs, 3 runs (at most 112 atoms): from 56 s (1 face) to 4.5 min (13 faces) on 16 vCPUs (AMD EPYC), summing to 6.4 min.", "r²SCAN+rVV10 relaxation in a fixed cell, 5 runs (32 atoms, cell with vacuum): from 85 s (15 k-points, 5 steps) to 2.0 min (15 k-points, 7 steps) on 16 vCPUs (AMD EPYC), summing to 8.4 min.", "r²SCAN+rVV10 single point, 8 runs: from 75 s (32 atoms, 40 k-points, cell with vacuum) to 1.7 min (32 atoms, 56 k-points, cell with vacuum) on 16 vCPUs (AMD EPYC), summing to 12 min.", "r²SCAN+rVV10 single point with band energies, 5 runs (32 atoms, cell with vacuum): from 2.0 min (40 k-points, bands at 14 k-points) to 2.4 min (48 k-points, bands at 14 k-points) on 16 vCPUs (AMD EPYC), summing to 11 min.", "Together these used 10 vCPU-hours.", "These runs were for 5 cuts of its faces together."]}}